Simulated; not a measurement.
{"formula": "LaPtSn", "space_group": "P-62m", "property": "relaxed structure and formation energy", "method": {"name": "r²SCAN", "program": "our DFT code", "known_error": "On alloys and other crystals with few anions or none in our tests, it missed measured formation enthalpies by 0.05 eV per atom and volumes by 1.5% on average."}, "notes": ["A learned potential took the relaxation's first steps, and DFT finished it. No distortion of lower symmetry was looked for, except any that an order of spins or orbitals brings, so the crystal may be unstable against one.", "The values with spin–orbit coupling rest on a further run, with no atom moved. All the others leave it out. In our tests on six compounds, our DFT code and VASP differed by 0.01 eV per atom on average in the coupling's effect on the formation energy.", "The hull is built from a list of measured and predicted phases of these elements, in the same method. Most of those were relaxed by a learned potential and then loosely by DFT, which in a few left the potential's cell as it was.", "In our tests the cohesive energies of 22 transition metals missed by 0.4 eV per atom on average, and a compound carries its elements' errors in proportion.", "The states at the Fermi level are averaged over about 0.1 eV.", "A label such as Pt1 counts that element's sites, in the structure's order.", "The formation energy is relative to double hcp La, fcc Pt and grey Sn.", "r²SCAN puts grey tin, the reference for Sn, about 0.1 eV per atom too far below white tin, the metal (against the real difference in Mehl et al., arXiv:2010.07168). So a metal's formation energy can be about 0.1 eV too high for each Sn atom, as our fit to measured intermetallics also finds, with a wide scatter. That changes its energy above the hull only where elemental Sn is a competing phase."], "structure": {"cell": {"a": 7.69, "c": 4.202}, "sites": [["La", "3f", 0.4146, 0, 0], ["Pt", "1a", 0, 0, 0], ["Pt", "2d", "1/3", "2/3", 0.5], ["Sn", "3g", 0.7523, 0, 0.5]], "relaxed_in": "r²SCAN", "before_relaxation": {"source": "a calculated one from the Materials Project", "space_group": "P-62m", "cell": {"a": 7.687, "c": 4.206}, "sites": [["La", "3f", 0.4142, 0, 0], ["Pt", "1a", 0, 0, 0], ["Pt", "2d", "1/3", "2/3", 0.5], ["Sn", "3g", 0.7517, 0, 0.5]]}}, "values": {"formation_energy_eV_per_atom": -1.159, "energy_above_hull_meV_per_atom": 0, "cohesive_energy_eV_per_atom": 5.45, "band_gap_eV": 0.0, "states_at_fermi_level_per_eV_per_atom": 0.27, "unenhanced_sommerfeld_coefficient_mJ_per_K2_per_mol_of_atoms": 0.63, "density_g_per_cm3": 10.48, "volume_Å3_per_atom": 23.91, "magnetic_order": "none", "formation_energy_with_spin_orbit_eV_per_atom": -1.141, "band_gap_with_spin_orbit_eV": 0.0, "states_at_fermi_level_with_spin_orbit_per_eV_per_atom": 0.27, "dimensions_of_bonding": 3, "is_polar": false, "nearest_neighbours_Å": {"Pt–Sn": 2.84, "La–Pt": 3.13}, "neighbours": {"La": "5 Pt (4 at 3.13 and 1 at 3.19 Å), 6 Sn (2 at 3.34 and 4 at 3.48 Å) and 4 La at 4.01 Å", "Pt1": "6 Sn at 2.84 Å and 3 La at 3.19 Å", "Pt2": "3 Sn at 2.95 Å and 6 La at 3.13 Å", "Sn": "4 Pt (2 at 2.84 and 2 at 2.95 Å), 2 Sn at 3.30 Å and 6 La (2 at 3.34 and 4 at 3.48 Å)"}, "lowest_mixture_of_other_formulas": [{"formula": "La2Pt2Sn", "space_group": "P4/mbm", "share_of_atoms": 0.455, "formation_energy_eV_per_atom": -1.189, "structure_is_from": "Alexandria"}, {"formula": "La3Pt4Sn6", "space_group": "P2_1/m", "share_of_atoms": 0.394, "formation_energy_eV_per_atom": -0.992, "structure_is_by_analogy": true}, {"formula": "La2PtSn2", "space_group": "C2/m", "share_of_atoms": 0.151, "formation_energy_eV_per_atom": -1.047, "structure_is_from": "Alexandria"}], "energy_above_that_mixture_meV_per_atom": -69}, "measured": ["Measured on LaSnPt (Pnma): volume 23.63 Å³/atom (diffraction)."], "notes_on_the_results": {"notes": ["Another structure of this formula, one from the Materials Project in space group Pnma, lies 14 meV per atom above the crystal.", "The relaxed crystal is itself among the listed phases, one from the Materials Project, and the Materials Project or the COD lists a sample in its space group.", "No lower state came from starting with parallel spins."]}, "run_times": {"relaxation_and_ground_state": ["Our DFT code, r²SCAN single point, 5 runs (9 atoms): from 8 s (225 k-points, light settings) to 82 s (225 k-points, spin-polarised, light settings) on 4 vCPUs (AMD EPYC), summing to 3.2 min.", "Our DFT code, r²SCAN relaxation (9 atoms, 225 k-points, 5 steps): 2.0 min on 4 vCPUs (AMD EPYC).", "Our DFT code, r²SCAN single point with band energies (9 atoms, 250 k-points, bands at 120 k-points): 11 s on 16 vCPUs (AMD EPYC).", "Our DFT code, r²SCAN single point with density of states (9 atoms, 112 k-points, 896-point k-mesh for the density of states): 23 s on 4 vCPUs (AMD EPYC).", "Our DFT code, r²SCAN+SOC single point with density of states (9 atoms, 112 k-points, 896-point k-mesh for the density of states): 2.4 min on 16 vCPUs (AMD EPYC).", "Together these used 64 vCPU-minutes."]}}